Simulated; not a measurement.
{"formula": "CaPd(BO3)2", "space_group": "R-3", "property": "large polarons", "method": {"name": "r²SCAN, by Fröhlich's model and Feynman's solution of it, from the band masses, the Born charges and the vibrations at Γ", "program": "dft", "known_error": "In our tests on six simple semiconductors and halides, the electrons' coupling lay within 20% of the value that follows from measurements in five (listed by Devreese, arXiv:cond-mat/0004497) and was half of it in CuCl (whose measured phonon we took from memory), and holes, edges of d or f bands and compounds of Pb, Bi or Po weren't tested."}, "notes": ["Masses are in electron masses, at the polar phonons' energy from each band edge, and α is the Fröhlich coupling. The model leaves out short-range forces, which can trap a carrier whatever its α.", "Here k is in the reciprocal vectors of the cell that is given.", "The remaining notes are on the crystal's structure and ground state.", "In our tests on compounds of Rh, Ir, Pd, Pt or Au with oxygen or a halogen, the gap in r²SCAN was typically 30 to 50% narrower than HSE06's, which may itself be too wide."], "structure": {"cell": {"a": 4.777, "c": 16.016}, "sites": [["Ca", "3a", 0, 0, 0], ["Pd", "3b", 0, 0, 0.5], ["B", "6c", 0, 0, 0.2341], ["O", "18f", 0.0274, 0.2999, 0.2393]], "relaxed_in": "r²SCAN", "starting_structure": "a calculated one from the Open Quantum Materials Database"}, "values": {"electron_frohlich_coupling": 2.82, "electron_polaron_binding_meV": 187, "electron_polaron_mass_m_e": 7.1, "hole_frohlich_coupling": 2.23, "hole_polaron_binding_meV": 148, "hole_polaron_mass_m_e": 4.0, "mean_longitudinal_polar_phonon_meV": 64}, "ground_state": {"method": "r²SCAN", "program": "dft", "energy_above_hull_meV_per_atom": 20, "magnetic_order": "none"}, "notes_on_the_results": {"notes": ["ε∞ is 5.11 and ε₀ is 9.70, and 1/ε∞ − 1/ε₀, as a mean over directions, is 0.0953. The longitudinal polar modes that screen most lie between 25 and 165 meV. One mean stands for them only roughly.", "Electrons, at a point near k = (0.03, 0.39, 0.78): the conductivity mass is 3.6, and α uses ⟨√m⟩² = 3.6. Summed over the polar modes, α is 2.82, and with a mean phonon of 64 meV the length √(ħ/2mω) is 4.1 Å. The polaron is bound by 187 meV, and its mass is 7.1. With the band's anisotropy, the coupling adds to the polaron's mass, to first order, as α = 3.29 would in a round band. By direction and band, the masses run from about 2.0 to 13 or more, so one mass stands for them only roughly. So heavy a carrier, with so short a length, may really be a small polaron, which this model doesn't describe.", "Holes, at a point near k = (0.49, −0.17, 0.72): the conductivity mass is 2.5, and α uses ⟨√m⟩² = 2.3. Summed over the polar modes, α is 2.23, and with a mean phonon of 64 meV the length √(ħ/2mω) is 5.0 Å. The polaron is bound by 148 meV, and its mass is 4.0. With the band's anisotropy, the coupling adds to the polaron's mass, to first order, as α = 2.47 would in a round band. By direction and band, the masses run from about 1.5 to 5.6 or more, so one mass stands for them only roughly. So heavy a carrier, with so short a length, may really be a small polaron, which this model doesn't describe.", "Each band within 0.12 eV of an edge is calculated out to 0.4 Å⁻¹ from it, and interpolated smoothly between the calculated directions. The conductivity mass is from the carriers' mean squared speed in those bands, by Boltzmann's weights. Their kT is set to two fifths of the phonons' energy, so that a parabolic band's current would be carried at that energy.", "For the coupling and the range of masses, a band is taken as a parabola in each direction, which understates α and the polaron's mass where it flattens further out. Where it doesn't reach the phonons' energy, the parabola is fitted where it comes nearest to that, and is rough. In the coupling, a split-off band counts by its Boltzmann factor at 300 K, or is left out if it's over 0.04 eV away and flat in some direction. A polaron's mass is the conductivity mass times the factor that Feynman's whole solution gives for the ellipsoid that best fits its band."]}, "run_times": {"this_property": ["r²SCAN DFPT Γ-point phonons, permittivity and Born charges with their ground state (10 atoms, 196 k-points, further k-points of its own for the field's response): 26 s on 16 vCPUs (Intel Xeon).", "r²SCAN single point with band energies, 2 runs (10 atoms, 98 k-points, bands at 393 k-points): 9 to 15 s each on 16 vCPUs (Intel Xeon).", "r²SCAN single point with band energies, 2 runs (10 atoms, 98 k-points, bands at 1 k-point): 6 s each on 4 vCPUs (Intel Xeon).", "Together these used 14 vCPU-minutes."]}}